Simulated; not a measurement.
{"material": "amorphous Ca₀.₈Ta₀.₂O₁.₁₁N₀.₁₂ on GaN", "family": "amorphous insulators on GaN and silicon carbide", "design": {"channel": "GaN", "host": "Ca", "guest": "Ta", "share": 0.2, "nitrogen": 0.1}, "what": "one periodic stack of amorphous Ca₀.₈Ta₀.₂O₁.₁₁N₀.₁₂ and GaN(0001), with two interfaces", "formula": "Ca40Ga120Ta10H18N126O65", "method": "Quenched from the melt with the learned potential PET-MAD, and partly relaxed in r²SCAN with the channel's inner planes held. The barriers use this stack's line-up, HSE06 edges for the channel, and dielectric-dependent PBE0 edges for the vibrating glass. The channel is two mirrored halves, whose backs are capped with hydrogen and face each other across a gap.", "check_against_measurements": {"summary": "Barriers for holes were compared with 18 photoemission values from three groups, mostly of simple oxides on GaN. A change of insulator within one group's values was 0.63 eV off, against 1.03 eV for predicting no change, but among the metal oxides alone it was hardly better than predicting no change. Barriers for electrons failed the same check (1.6 eV off, no better than no change), and oxynitrides, the interface's own dipole and the other properties are unchecked.", "properties": {"barrier for holes": {"bar": "missed, with an error in a change of 0.63 eV, where 0.5 was allowed and predicting no change gives 1.03", "least_change_taken_as_resolved": "0.65 eV"}}, "failed": {"barrier for electrons": "an error in a change of 1.63 eV, against a bar of 0.50 and 1.60 for predicting no change"}}, "known_limit": "Against 12 measured cases on GaN and SiC, ten of this method's conduction edges were within about 0.8 eV, as often high as low. MgO's was about 3 eV too low, and that of an oxide of Al and Ti 1.5 eV too high. So a change in the barrier for electrons between insulators was no better than predicting none.", "caveats": ["By our own rule, a cell is partly crystallised if its cations' strongest Bragg peak is over half a perfect crystal's. Glassy ones have 0.15 to 0.4 of it, and some lie between.", "The hybrid's gaps of these glasses can miss those of real films by about 2 eV either way. Silica's is 9.9 eV against a measured 8.9 (Afanas'ev and Stesmans, 2000), and MgO's barriers on GaN are 2.3 eV for holes and 0.1 for electrons, against a measured 1.2 and 2.8 (Supardan and colleagues, 2019)."], "quench_ps": 13.8, "partly_crystallised": false, "strongest_bragg_peak_of_the_cations": 0.43, "barriers_ev": {"electrons": 1.708, "holes": -0.152}, "r2scan_gap_at_one_k_point_ev": 1.544, "largest_force_left_ev_angstrom": 0.026, "structure_from_learned_potential": {"lattice_angstrom": [[9.567, 5.524, 0.0], [-9.567, 5.524, 0.0], [0.0, 0.0, 48.58]], "sites_fractional": [["Ga", 0.9968, 0.4959, 0.5787], ["Ga", 0.1691, 0.8348, 0.5775], ["Ga", 0.0005, 0.0032, 0.5797], ["Ga", 0.169, 0.3313, 0.5791], ["Ga", 0.3316, 0.6618, 0.5783], ["Ga", 0.33, 0.1623, 0.5782], ["Ga", 0.4974, 0.5027, 0.5789], ["Ga", 0.6678, 0.8336, 0.5697], ["Ga", 0.5004, 0.0032, 0.5793], ["Ga", 0.669, 0.3325, 0.5781], ["Ga", 0.8341, 0.6609, 0.5777], ["Ga", 0.8282, 0.165, 0.5791], ["N", 0.1658, 0.6641, 0.5654], ["N", 0.3348, 0.9994, 0.5639], ["N", 0.1662, 0.1652, 0.5645], ["N", 0.3328, 0.4992, 0.5639], ["N", 0.4984, 0.8325, 0.5652], ["N", 0.4999, 0.3348, 0.5663], ["N", 0.6678, 0.6653, 0.5647], ["N", 0.8336, 0.0021, 0.5643], ["N", 0.665, 0.1656, 0.5642], ["N", 0.8332, 0.497, 0.5637], ["N", 0.9988, 0.8329, 0.5656], ["N", 0.9992, 0.3293, 0.5658], ["Ga", 0.166, 0.666, 0.5247], ["Ga", 0.3336, 0.0003, 0.5242], ["Ga", 0.167, 0.1669, 0.5245], ["Ga", 0.3329, 0.4995, 0.5242], ["Ga", 0.4974, 0.8335, 0.5237], ["Ga", 0.4999, 0.3331, 0.5251], ["Ga", 0.6667, 0.664, 0.5234], ["Ga", 0.8361, 0.003, 0.5235], ["Ga", 0.6666, 0.1666, 0.5244], ["Ga", 0.8335, 0.499, 0.524], ["Ga", 0.0001, 0.8338, 0.5249], ["Ga", 0.0003, 0.333, 0.5251], ["N", 0.0, 0.5, 0.5109], ["N", 0.1667, 0.8333, 0.5109], ["N", 0.0, 0.0, 0.5109], ["N", 0.1667, 0.3333, 0.5109], ["N", 0.3333, 0.6667, 0.5109], ["N", 0.3333, 0.1667, 0.5109], ["N", 0.5, 0.5, 0.5109], ["N", 0.6667, 0.8333, 0.5109], ["N", 0.5, 0.0, 0.5109], ["N", 0.6667, 0.3333, 0.5109], ["N", 0.8333, 0.6667, 0.5109], ["N", 0.8333, 0.1667, 0.5109], ["Ga", 0.0, 0.5, 0.4706], ["Ga", 0.1667, 0.8333, 0.4706], ["Ga", 0.0, 0.0, 0.4706], ["Ga", 0.1667, 0.3333, 0.4706], ["Ga", 0.3333, 0.6667, 0.4706], ["Ga", 0.3333, 0.1667, 0.4706], ["Ga", 0.5, 0.5, 0.4706], ["Ga", 0.6667, 0.8333, 0.4706], ["Ga", 0.5, 0.0, 0.4706], ["Ga", 0.6667, 0.3333, 0.4706], ["Ga", 0.8333, 0.6667, 0.4706], ["Ga", 0.8333, 0.1667, 0.4706], ["N", 0.1667, 0.6667, 0.4575], ["N", 0.3333, 1.0, 0.4575], ["N", 0.1667, 0.1667, 0.4575], ["N", 0.3333, 0.5, 0.4575], ["N", 0.5, 0.8333, 0.4575], ["N", 0.5, 0.3333, 0.4575], ["N", 0.6667, 0.6667, 0.4575], ["N", 0.8333, 1.0, 0.4575], ["N", 0.6667, 0.1667, 0.4575], ["N", 0.8333, 0.5, 0.4575], ["N", 0.0, 0.8333, 0.4575], ["N", 1.0, 0.3333, 0.4575], ["Ga", 0.1667, 0.6667, 0.4172], ["Ga", 0.3333, 1.0, 0.4172], ["Ga", 0.1667, 0.1667, 0.4172], ["Ga", 0.3333, 0.5, 0.4172], ["Ga", 0.5, 0.8333, 0.4172], ["Ga", 0.5, 0.3333, 0.4172], ["Ga", 0.6667, 0.6667, 0.4172], ["Ga", 0.8333, 1.0, 0.4172], ["Ga", 0.6667, 0.1667, 0.4172], ["Ga", 0.8333, 0.5, 0.4172], ["Ga", 0.0, 0.8333, 0.4172], ["Ga", 1.0, 0.3333, 0.4172], ["N", 0.0, 0.5, 0.404], ["N", 0.1667, 0.8333, 0.404], ["N", 0.0, 0.0, 0.404], ["N", 0.1667, 0.3333, 0.404], ["N", 0.3333, 0.6667, 0.404], ["N", 0.3333, 0.1667, 0.404], ["N", 0.5, 0.5, 0.404], ["N", 0.6667, 0.8333, 0.404], ["N", 0.5, 0.0, 0.404], ["N", 0.6667, 0.3333, 0.404], ["N", 0.8333, 0.6667, 0.404], ["N", 0.8333, 0.1667, 0.404], ["Ga", 0.0, 0.5, 0.3637], ["Ga", 0.1667, 0.8333, 0.3637], ["Ga", 0.0, 0.0, 0.3637], ["Ga", 0.1667, 0.3333, 0.3637], ["Ga", 0.3333, 0.6667, 0.3637], ["Ga", 0.3333, 0.1667, 0.3637], ["Ga", 0.5, 0.5, 0.3637], ["Ga", 0.6667, 0.8333, 0.3637], ["Ga", 0.5, 0.0, 0.3637], ["Ga", 0.6667, 0.3333, 0.3637], ["Ga", 0.8333, 0.6667, 0.3637], ["Ga", 0.8333, 0.1667, 0.3637], ["N", 0.1667, 0.6667, 0.3505], ["N", 0.3333, 1.0, 0.3505], ["N", 0.1667, 0.1667, 0.3505], ["N", 0.3333, 0.5, 0.3505], ["N", 0.5, 0.8333, 0.3505], ["N", 0.5, 0.3333, 0.3505], ["N", 0.6667, 0.6667, 0.3505], ["N", 0.8333, 1.0, 0.3505], ["N", 0.6667, 0.1667, 0.3505], ["N", 0.8333, 0.5, 0.3505], ["N", 0.0, 0.8333, 0.3505], ["N", 1.0, 0.3333, 0.3505], ["H", 0.3333, 1.0, 0.3295], ["H", 0.1667, 0.1667, 0.3295], ["H", 0.3333, 0.5, 0.3295], ["H", 0.5, 0.8333, 0.3295], ["H", 0.6667, 0.6667, 0.3295], ["H", 0.6667, 0.1667, 0.3295], ["H", 0.8333, 0.5, 0.3295], ["H", 0.0, 0.8333, 0.3295], ["H", 1.0, 0.3333, 0.3295], ["Ga", 0.9972, 0.4974, 0.996], ["Ga", 0.1763, 0.8367, 0.9964], ["Ga", 0.0021, 0.9963, 0.0072], ["Ga", 0.1665, 0.3301, 0.996], ["Ga", 0.3325, 0.6649, 0.0064], ["Ga", 0.3268, 0.1581, 0.9995], ["Ga", 0.5056, 0.4949, 0.9985], ["Ga", 0.6605, 0.8288, 0.9975], ["Ga", 0.5037, 0.0066, 0.9998], ["Ga", 0.6447, 0.3009, 0.9976], ["Ga", 0.8272, 0.6635, 0.9958], ["Ga", 0.8366, 0.1655, 0.0082], ["N", 0.1621, 0.6628, 0.0123], ["N", 0.3331, 0.9976, 0.0145], ["N", 0.1647, 0.1671, 0.0137], ["N", 0.3342, 0.4962, 0.0119], ["N", 0.4978, 0.8357, 0.0132], ["N", 0.4947, 0.3237, 0.013], ["N", 0.667, 0.6668, 0.0127], ["N", 0.8324, 0.9947, 0.0132], ["N", 0.6721, 0.162, 0.0167], ["N", 0.8218, 0.4882, 0.0087], ["N", 0.0009, 0.8269, 0.0116], ["N", 0.0036, 0.335, 0.0122], ["Ga", 0.1645, 0.6668, 0.0532], ["Ga", 0.3329, 0.9996, 0.0534], ["Ga", 0.169, 0.1689, 0.054], ["Ga", 0.3342, 0.4979, 0.0532], ["Ga", 0.5013, 0.8358, 0.0538], ["Ga", 0.4997, 0.3319, 0.0529], ["Ga", 0.6672, 0.6663, 0.0525], ["Ga", 0.8317, 0.9975, 0.0549], ["Ga", 0.6654, 0.1669, 0.0556], ["Ga", 0.8307, 0.4976, 0.0511], ["Ga", 0.0002, 0.8294, 0.0532], ["Ga", 0.0033, 0.3367, 0.0534], ["N", 0.0, 0.5, 0.0666], ["N", 0.1667, 0.8333, 0.0666], ["N", 0.0, 0.0, 0.0666], ["N", 0.1667, 0.3333, 0.0666], ["N", 0.3333, 0.6667, 0.0666], ["N", 0.3333, 0.1667, 0.0666], ["N", 0.5, 0.5, 0.0666], ["N", 0.6667, 0.8333, 0.0666], ["N", 0.5, 0.0, 0.0666], ["N", 0.6667, 0.3333, 0.0666], ["N", 0.8333, 0.6667, 0.0666], ["N", 0.8333, 0.1667, 0.0666], ["Ga", 0.0, 0.5, 0.1069], ["Ga", 0.1667, 0.8333, 0.1069], ["Ga", 0.0, 0.0, 0.1069], ["Ga", 0.1667, 0.3333, 0.1069], ["Ga", 0.3333, 0.6667, 0.1069], ["Ga", 0.3333, 0.1667, 0.1069], ["Ga", 0.5, 0.5, 0.1069], ["Ga", 0.6667, 0.8333, 0.1069], ["Ga", 0.5, 0.0, 0.1069], ["Ga", 0.6667, 0.3333, 0.1069], ["Ga", 0.8333, 0.6667, 0.1069], ["Ga", 0.8333, 0.1667, 0.1069], ["N", 0.1667, 0.6667, 0.1201], ["N", 0.3333, 1.0, 0.1201], ["N", 0.1667, 0.1667, 0.1201], ["N", 0.3333, 0.5, 0.1201], ["N", 0.5, 0.8333, 0.1201], ["N", 0.5, 0.3333, 0.1201], ["N", 0.6667, 0.6667, 0.1201], ["N", 0.8333, 1.0, 0.1201], ["N", 0.6667, 0.1667, 0.1201], ["N", 0.8333, 0.5, 0.1201], ["N", 0.0, 0.8333, 0.1201], ["N", 1.0, 0.3333, 0.1201], ["Ga", 0.1667, 0.6667, 0.1604], ["Ga", 0.3333, 1.0, 0.1604], ["Ga", 0.1667, 0.1667, 0.1604], ["Ga", 0.3333, 0.5, 0.1604], ["Ga", 0.5, 0.8333, 0.1604], ["Ga", 0.5, 0.3333, 0.1604], ["Ga", 0.6667, 0.6667, 0.1604], ["Ga", 0.8333, 1.0, 0.1604], ["Ga", 0.6667, 0.1667, 0.1604], ["Ga", 0.8333, 0.5, 0.1604], ["Ga", 0.0, 0.8333, 0.1604], ["Ga", 1.0, 0.3333, 0.1604], ["N", 0.0, 0.5, 0.1736], ["N", 0.1667, 0.8333, 0.1736], ["N", 0.0, 0.0, 0.1736], ["N", 0.1667, 0.3333, 0.1736], ["N", 0.3333, 0.6667, 0.1736], ["N", 0.3333, 0.1667, 0.1736], ["N", 0.5, 0.5, 0.1736], ["N", 0.6667, 0.8333, 0.1736], ["N", 0.5, 0.0, 0.1736], ["N", 0.6667, 0.3333, 0.1736], ["N", 0.8333, 0.6667, 0.1736], ["N", 0.8333, 0.1667, 0.1736], ["Ga", 0.0, 0.5, 0.2138], ["Ga", 0.1667, 0.8333, 0.2138], ["Ga", 0.0, 0.0, 0.2138], ["Ga", 0.1667, 0.3333, 0.2138], ["Ga", 0.3333, 0.6667, 0.2138], ["Ga", 0.3333, 0.1667, 0.2138], ["Ga", 0.5, 0.5, 0.2138], ["Ga", 0.6667, 0.8333, 0.2138], ["Ga", 0.5, 0.0, 0.2138], ["Ga", 0.6667, 0.3333, 0.2138], ["Ga", 0.8333, 0.6667, 0.2138], ["Ga", 0.8333, 0.1667, 0.2138], ["N", 0.1667, 0.6667, 0.227], ["N", 0.3333, 1.0, 0.227], ["N", 0.1667, 0.1667, 0.227], ["N", 0.3333, 0.5, 0.227], ["N", 0.5, 0.8333, 0.227], ["N", 0.5, 0.3333, 0.227], ["N", 0.6667, 0.6667, 0.227], ["N", 0.8333, 1.0, 0.227], ["N", 0.6667, 0.1667, 0.227], ["N", 0.8333, 0.5, 0.227], ["N", 0.0, 0.8333, 0.227], ["N", 1.0, 0.3333, 0.227], ["H", 0.3333, 1.0, 0.248], ["H", 0.1667, 0.1667, 0.248], ["H", 0.3333, 0.5, 0.248], ["H", 0.5, 0.8333, 0.248], ["H", 0.6667, 0.6667, 0.248], ["H", 0.6667, 0.1667, 0.248], ["H", 0.8333, 0.5, 0.248], ["H", 0.0, 0.8333, 0.248], ["H", 1.0, 0.3333, 0.248], ["Ca", 0.8541, 0.5223, 0.9328], ["Ca", 0.2646, 0.9041, 0.821], ["O", 0.9433, 0.9624, 0.7592], ["O", 0.8807, 0.8271, 0.6786], ["Ca", 0.9918, 0.4586, 0.8696], ["Ca", 0.2721, 0.4751, 0.7027], ["O", 0.8365, 0.3596, 0.9055], ["O", 0.3481, 0.3622, 0.667], ["O", 0.0106, 0.4996, 0.9587], ["Ca", 0.535, 0.6271, 0.7534], ["N", 0.2211, 0.8629, 0.9592], ["Ca", 0.4391, 0.8606, 0.8694], ["O", 0.8189, 0.658, 0.8281], ["O", 0.2893, 0.1328, 0.9624], ["O", 0.3883, 0.0612, 0.7821], ["Ta", 0.7591, 0.9459, 0.7546], ["O", 0.236, 0.8098, 0.7287], ["O", 0.1718, 0.5029, 0.9019], ["Ca", 0.8865, 0.2863, 0.7048], ["O", 0.3022, 0.3476, 0.7394], ["Ca", 0.0014, 0.7782, 0.8647], ["O", 0.3939, 0.5025, 0.7903], ["O", 0.5332, 0.0924, 0.8612], ["O", 0.5871, 0.4829, 0.7262], ["O", 0.6217, 0.3558, 0.7818], ["N", 0.6513, 0.0189, 0.6693], ["O", 0.1492, 0.3902, 0.85], ["O", 0.8285, 0.6323, 0.6152], ["O", 0.9823, 0.4901, 0.6167], ["Ca", 0.2032, 0.6945, 0.9285], ["O", 0.1868, 0.8474, 0.6154], ["O", 0.022, 0.6986, 0.9082], ["O", 0.1842, 0.4955, 0.6627], ["O", 0.6877, 0.8065, 0.7256], ["Ca", 0.8224, 0.9831, 0.6878], ["O", 0.7617, 0.0753, 0.7869], ["N", 0.1978, 0.3504, 0.6173], ["O", 0.337, 0.8528, 0.6636], ["O", 0.4244, 0.5983, 0.8555], ["Ca", 0.374, 0.1578, 0.8727], ["O", 0.685, 0.7875, 0.7845], ["Ta", 0.3302, 0.4921, 0.6402], ["Ca", 0.6693, 0.648, 0.6894], ["O", 0.2075, 0.0691, 0.7175], ["O", 0.1576, 0.3134, 0.9594], ["Ca", 0.3508, 0.3244, 0.9359], ["O", 0.1851, 0.988, 0.6609], ["Ta", 0.8293, 0.499, 0.6425], ["Ta", 0.2216, 0.4228, 0.7667], ["O", 0.5589, 0.9258, 0.7487], ["Ca", 0.4, 0.2496, 0.7024], ["Ca", 0.4445, 0.8453, 0.7059], ["Ca", 0.8888, 0.7752, 0.7867], ["O", 0.6557, 0.8901, 0.8688], ["O", 0.8164, 0.3285, 0.6611], ["Ca", 0.363, 0.8118, 0.7713], ["O", 0.4361, 0.5331, 0.91], ["O", 0.412, 0.9192, 0.916], ["O", 0.3419, 0.6558, 0.6167], ["O", 0.4966, 0.5258, 0.6169], ["Ca", 0.0211, 0.8611, 0.9344], ["O", 0.5271, 0.4811, 0.9623], ["O", 0.8012, 0.154, 0.6168], ["Ca", 0.3846, 0.2698, 0.7878], ["Ta", 0.7056, 0.4423, 0.7478], ["O", 0.1514, 0.2521, 0.7888], ["Ca", 0.9599, 0.5718, 0.8104], ["Ta", 0.6597, 0.1456, 0.6435], ["O", 0.3272, 0.1454, 0.6162], ["O", 0.1224, 0.7777, 0.7866], ["Ta", 0.8413, 0.9924, 0.8789], ["O", 0.988, 0.0123, 0.6164], ["O", 0.1785, 0.9965, 0.8508], ["Ca", 0.502, 0.3417, 0.6361], ["Ca", 0.1659, 0.6625, 0.6408], ["O", 0.6407, 0.8397, 0.9618], ["Ca", 0.0049, 0.3257, 0.9302], ["Ca", 0.9545, 0.2533, 0.8105], ["Ca", 0.1477, 0.1569, 0.6477], ["O", 0.6816, 0.4837, 0.6637], ["O", 0.8386, 0.0964, 0.7293], ["Ca", 0.0845, 0.6045, 0.7486], ["O", 0.8401, 0.6952, 0.9584], ["O", 0.9781, 0.6386, 0.6633], ["Ca", 0.0722, 0.1558, 0.7291], ["O", 0.3283, 0.6139, 0.7458], ["O", 0.8551, 0.1182, 0.905], ["Ca", 0.57, 0.5508, 0.8278], ["O", 0.1136, 0.4886, 0.7881], ["O", 0.2576, 0.278, 0.8864], ["N", 0.5514, 0.1336, 0.9685], ["O", 0.6822, 0.3364, 0.6163], ["Ca", 0.5183, 0.8237, 0.6421], ["O", 0.4416, 0.1814, 0.9169], ["O", 0.1248, 0.6729, 0.8454], ["Ca", 0.091, 0.8499, 0.6966], ["Ca", 0.1942, 0.9547, 0.7555], ["Ca", 0.995, 0.3111, 0.6407], ["Ca", 0.1652, 0.1923, 0.841], ["Ca", 0.6272, 0.6749, 0.937], ["O", 0.4901, 0.1577, 0.6612], ["Ca", 0.6123, 0.1315, 0.765], ["O", 0.4253, 0.8277, 0.8185], ["O", 0.9231, 0.0723, 0.8447], ["Ta", 0.299, 0.4657, 0.882], ["Ca", 0.6524, 0.1519, 0.9025], ["Ta", 0.3369, 0.9954, 0.6404], ["Ta", 0.39, 0.038, 0.9441], ["Ca", 0.2674, 0.5925, 0.8246], ["O", 0.7204, 0.2982, 0.7309], ["O", 0.8996, 0.8775, 0.8953], ["N", 0.5035, 0.0084, 0.618], ["O", 0.0821, 0.387, 0.7354], ["Ca", 0.6563, 0.9088, 0.8192], ["O", 0.0135, 0.197, 0.6809], ["O", 0.8542, 0.3595, 0.8305], ["N", 0.8744, 0.6002, 0.7553], ["Ca", 0.6259, 0.2606, 0.8289], ["O", 0.4662, 0.6544, 0.6738], ["O", 0.447, 0.3114, 0.8333], ["Ca", 0.973, 0.8313, 0.6379]]}, "structure_after_r2scan": {"lattice_angstrom": [[9.567, 5.524, 0.0], [-9.567, 5.524, 0.0], [0.0, 0.0, 48.58]], "sites_fractional": [["Ga", 0.9973, 0.4982, 0.5787], ["Ga", 0.1703, 0.8372, 0.5774], ["Ga", 0.0012, 0.0056, 0.5797], ["Ga", 0.1702, 0.3336, 0.5793], ["Ga", 0.3325, 0.6639, 0.5783], ["Ga", 0.3308, 0.1644, 0.5782], ["Ga", 0.498, 0.5048, 0.5787], ["Ga", 0.6687, 0.8353, 0.5699], ["Ga", 0.5015, 0.0062, 0.5793], ["Ga", 0.6696, 0.335, 0.5781], ["Ga", 0.8352, 0.6634, 0.5776], ["Ga", 0.8287, 0.1673, 0.5791], ["N", 0.1666, 0.6663, 0.5654], ["N", 0.3356, 0.0018, 0.5638], ["N", 0.1673, 0.1675, 0.5645], ["N", 0.3338, 0.5015, 0.5638], ["N", 0.4993, 0.8347, 0.5651], ["N", 0.5004, 0.3368, 0.5661], ["N", 0.6687, 0.667, 0.5645], ["N", 0.8341, 0.0042, 0.5643], ["N", 0.6661, 0.1685, 0.5641], ["N", 0.834, 0.4992, 0.5636], ["N", 0.9999, 0.8352, 0.5655], ["N", 0.9999, 0.3317, 0.5658], ["Ga", 0.166, 0.6662, 0.5248], ["Ga", 0.3338, 0.0007, 0.5243], ["Ga", 0.1672, 0.1673, 0.5247], ["Ga", 0.3328, 0.4996, 0.5243], ["Ga", 0.4974, 0.8337, 0.5239], ["Ga", 0.4999, 0.3333, 0.5252], ["Ga", 0.6668, 0.6643, 0.5236], ["Ga", 0.8363, 0.0034, 0.5237], ["Ga", 0.6667, 0.167, 0.5245], ["Ga", 0.8336, 0.4993, 0.5241], ["Ga", 0.0003, 0.8341, 0.525], ["Ga", 0.0004, 0.3333, 0.5253], ["N", 0.0, 0.5, 0.5109], ["N", 0.1667, 0.8333, 0.5109], ["N", 0.0, 0.0, 0.5109], ["N", 0.1667, 0.3333, 0.5109], ["N", 0.3333, 0.6667, 0.5109], ["N", 0.3333, 0.1667, 0.5109], ["N", 0.5, 0.5, 0.5109], ["N", 0.6667, 0.8333, 0.5109], ["N", 0.5, 0.0, 0.5109], ["N", 0.6667, 0.3333, 0.5109], ["N", 0.8333, 0.6667, 0.5109], ["N", 0.8333, 0.1667, 0.5109], ["Ga", 0.0, 0.5, 0.4706], ["Ga", 0.1667, 0.8333, 0.4706], ["Ga", 0.0, 0.0, 0.4706], ["Ga", 0.1667, 0.3333, 0.4706], ["Ga", 0.3333, 0.6667, 0.4706], ["Ga", 0.3333, 0.1667, 0.4706], ["Ga", 0.5, 0.5, 0.4706], ["Ga", 0.6667, 0.8333, 0.4706], ["Ga", 0.5, 0.0, 0.4706], ["Ga", 0.6667, 0.3333, 0.4706], ["Ga", 0.8333, 0.6667, 0.4706], ["Ga", 0.8333, 0.1667, 0.4706], ["N", 0.1667, 0.6667, 0.4575], ["N", 0.3333, 1.0, 0.4575], ["N", 0.1667, 0.1667, 0.4575], ["N", 0.3333, 0.5, 0.4575], ["N", 0.5, 0.8333, 0.4575], ["N", 0.5, 0.3333, 0.4575], ["N", 0.6667, 0.6667, 0.4575], ["N", 0.8333, 1.0, 0.4575], ["N", 0.6667, 0.1667, 0.4575], ["N", 0.8333, 0.5, 0.4575], ["N", 0.0, 0.8333, 0.4575], ["N", 1.0, 0.3333, 0.4575], ["Ga", 0.1667, 0.6667, 0.4172], ["Ga", 0.3333, 1.0, 0.4172], ["Ga", 0.1667, 0.1667, 0.4172], ["Ga", 0.3333, 0.5, 0.4172], ["Ga", 0.5, 0.8333, 0.4172], ["Ga", 0.5, 0.3333, 0.4172], ["Ga", 0.6667, 0.6667, 0.4172], ["Ga", 0.8333, 1.0, 0.4172], ["Ga", 0.6667, 0.1667, 0.4172], ["Ga", 0.8333, 0.5, 0.4172], ["Ga", 0.0, 0.8333, 0.4172], ["Ga", 1.0, 0.3333, 0.4172], ["N", 0.0, 0.5, 0.404], ["N", 0.1667, 0.8333, 0.404], ["N", 0.0, 0.0, 0.404], ["N", 0.1667, 0.3333, 0.404], ["N", 0.3333, 0.6667, 0.404], ["N", 0.3333, 0.1667, 0.404], ["N", 0.5, 0.5, 0.404], ["N", 0.6667, 0.8333, 0.404], ["N", 0.5, 0.0, 0.404], ["N", 0.6667, 0.3333, 0.404], ["N", 0.8333, 0.6667, 0.404], ["N", 0.8333, 0.1667, 0.404], ["Ga", 0.0, 0.5, 0.3637], ["Ga", 0.1667, 0.8333, 0.3637], ["Ga", 0.0, 0.0, 0.3637], ["Ga", 0.1667, 0.3333, 0.3637], ["Ga", 0.3333, 0.6667, 0.3637], ["Ga", 0.3333, 0.1667, 0.3637], ["Ga", 0.5, 0.5, 0.3637], ["Ga", 0.6667, 0.8333, 0.3637], ["Ga", 0.5, 0.0, 0.3637], ["Ga", 0.6667, 0.3333, 0.3637], ["Ga", 0.8333, 0.6667, 0.3637], ["Ga", 0.8333, 0.1667, 0.3637], ["N", 0.1667, 0.6667, 0.3505], ["N", 0.3333, 1.0, 0.3505], ["N", 0.1667, 0.1667, 0.3505], ["N", 0.3333, 0.5, 0.3505], ["N", 0.5, 0.8333, 0.3505], ["N", 0.5, 0.3333, 0.3505], ["N", 0.6667, 0.6667, 0.3505], ["N", 0.8333, 1.0, 0.3505], ["N", 0.6667, 0.1667, 0.3505], ["N", 0.8333, 0.5, 0.3505], ["N", 0.0, 0.8333, 0.3505], ["N", 1.0, 0.3333, 0.3505], ["H", 0.3333, 1.0, 0.3295], ["H", 0.1667, 0.1667, 0.3295], ["H", 0.3333, 0.5, 0.3295], ["H", 0.5, 0.8333, 0.3295], ["H", 0.6667, 0.6667, 0.3295], ["H", 0.6667, 0.1667, 0.3295], ["H", 0.8333, 0.5, 0.3295], ["H", 0.0, 0.8333, 0.3295], ["H", 1.0, 0.3333, 0.3295], ["Ga", 0.9976, 0.5008, 0.9959], ["Ga", 0.1784, 0.8407, 0.9959], ["Ga", 0.0023, 0.9984, 0.0068], ["Ga", 0.1658, 0.332, 0.9959], ["Ga", 0.333, 0.6674, 0.0058], ["Ga", 0.3273, 0.161, 0.9994], ["Ga", 0.5061, 0.4971, 0.9982], ["Ga", 0.6606, 0.8307, 0.9975], ["Ga", 0.5053, 0.0101, 0.9994], ["Ga", 0.6458, 0.304, 0.9972], ["Ga", 0.8283, 0.6672, 0.9957], ["Ga", 0.8365, 0.1675, 0.0074], ["N", 0.1633, 0.666, 0.0121], ["N", 0.3348, 0.001, 0.0143], ["N", 0.1651, 0.1691, 0.0136], ["N", 0.3345, 0.4984, 0.0117], ["N", 0.4983, 0.8381, 0.013], ["N", 0.4957, 0.3261, 0.0129], ["N", 0.6673, 0.6687, 0.0127], ["N", 0.8327, 0.9969, 0.0131], ["N", 0.6726, 0.1647, 0.0165], ["N", 0.8223, 0.4911, 0.0087], ["N", 0.0022, 0.8297, 0.0117], ["N", 0.0033, 0.3374, 0.0122], ["Ga", 0.1645, 0.6671, 0.0529], ["Ga", 0.3331, 1.0, 0.0532], ["Ga", 0.169, 0.1691, 0.0538], ["Ga", 0.3342, 0.4983, 0.0529], ["Ga", 0.5011, 0.836, 0.0535], ["Ga", 0.4998, 0.3321, 0.0527], ["Ga", 0.6672, 0.6665, 0.0523], ["Ga", 0.8316, 0.9978, 0.0545], ["Ga", 0.6656, 0.1671, 0.0553], ["Ga", 0.8303, 0.4978, 0.0508], ["Ga", 0.0004, 0.8297, 0.0529], ["Ga", 0.0031, 0.3369, 0.0531], ["N", 0.0, 0.5, 0.0666], ["N", 0.1667, 0.8333, 0.0666], ["N", 0.0, 0.0, 0.0666], ["N", 0.1667, 0.3333, 0.0666], ["N", 0.3333, 0.6667, 0.0666], ["N", 0.3333, 0.1667, 0.0666], ["N", 0.5, 0.5, 0.0666], ["N", 0.6667, 0.8333, 0.0666], ["N", 0.5, 0.0, 0.0666], ["N", 0.6667, 0.3333, 0.0666], ["N", 0.8333, 0.6667, 0.0666], ["N", 0.8333, 0.1667, 0.0666], ["Ga", 0.0, 0.5, 0.1069], ["Ga", 0.1667, 0.8333, 0.1069], ["Ga", 0.0, 0.0, 0.1069], ["Ga", 0.1667, 0.3333, 0.1069], ["Ga", 0.3333, 0.6667, 0.1069], ["Ga", 0.3333, 0.1667, 0.1069], ["Ga", 0.5, 0.5, 0.1069], ["Ga", 0.6667, 0.8333, 0.1069], ["Ga", 0.5, 0.0, 0.1069], ["Ga", 0.6667, 0.3333, 0.1069], ["Ga", 0.8333, 0.6667, 0.1069], ["Ga", 0.8333, 0.1667, 0.1069], ["N", 0.1667, 0.6667, 0.1201], ["N", 0.3333, 1.0, 0.1201], ["N", 0.1667, 0.1667, 0.1201], ["N", 0.3333, 0.5, 0.1201], ["N", 0.5, 0.8333, 0.1201], ["N", 0.5, 0.3333, 0.1201], ["N", 0.6667, 0.6667, 0.1201], ["N", 0.8333, 1.0, 0.1201], ["N", 0.6667, 0.1667, 0.1201], ["N", 0.8333, 0.5, 0.1201], ["N", 0.0, 0.8333, 0.1201], ["N", 1.0, 0.3333, 0.1201], ["Ga", 0.1667, 0.6667, 0.1604], ["Ga", 0.3333, 1.0, 0.1604], ["Ga", 0.1667, 0.1667, 0.1604], ["Ga", 0.3333, 0.5, 0.1604], ["Ga", 0.5, 0.8333, 0.1604], ["Ga", 0.5, 0.3333, 0.1604], ["Ga", 0.6667, 0.6667, 0.1604], ["Ga", 0.8333, 1.0, 0.1604], ["Ga", 0.6667, 0.1667, 0.1604], ["Ga", 0.8333, 0.5, 0.1604], ["Ga", 0.0, 0.8333, 0.1604], ["Ga", 1.0, 0.3333, 0.1604], ["N", 0.0, 0.5, 0.1736], ["N", 0.1667, 0.8333, 0.1736], ["N", 0.0, 0.0, 0.1736], ["N", 0.1667, 0.3333, 0.1736], ["N", 0.3333, 0.6667, 0.1736], ["N", 0.3333, 0.1667, 0.1736], ["N", 0.5, 0.5, 0.1736], ["N", 0.6667, 0.8333, 0.1736], ["N", 0.5, 0.0, 0.1736], ["N", 0.6667, 0.3333, 0.1736], ["N", 0.8333, 0.6667, 0.1736], ["N", 0.8333, 0.1667, 0.1736], ["Ga", 0.0, 0.5, 0.2138], ["Ga", 0.1667, 0.8333, 0.2138], ["Ga", 0.0, 0.0, 0.2138], ["Ga", 0.1667, 0.3333, 0.2138], ["Ga", 0.3333, 0.6667, 0.2138], ["Ga", 0.3333, 0.1667, 0.2138], ["Ga", 0.5, 0.5, 0.2138], ["Ga", 0.6667, 0.8333, 0.2138], ["Ga", 0.5, 0.0, 0.2138], ["Ga", 0.6667, 0.3333, 0.2138], ["Ga", 0.8333, 0.6667, 0.2138], ["Ga", 0.8333, 0.1667, 0.2138], ["N", 0.1667, 0.6667, 0.227], ["N", 0.3333, 1.0, 0.227], ["N", 0.1667, 0.1667, 0.227], ["N", 0.3333, 0.5, 0.227], ["N", 0.5, 0.8333, 0.227], ["N", 0.5, 0.3333, 0.227], ["N", 0.6667, 0.6667, 0.227], ["N", 0.8333, 1.0, 0.227], ["N", 0.6667, 0.1667, 0.227], ["N", 0.8333, 0.5, 0.227], ["N", 0.0, 0.8333, 0.227], ["N", 1.0, 0.3333, 0.227], ["H", 0.3333, 1.0, 0.248], ["H", 0.1667, 0.1667, 0.248], ["H", 0.3333, 0.5, 0.248], ["H", 0.5, 0.8333, 0.248], ["H", 0.6667, 0.6667, 0.248], ["H", 0.6667, 0.1667, 0.248], ["H", 0.8333, 0.5, 0.248], ["H", 0.0, 0.8333, 0.248], ["H", 1.0, 0.3333, 0.248], ["Ca", 0.8566, 0.5337, 0.9324], ["Ca", 0.2725, 0.9241, 0.8201], ["O", 0.9455, 0.9781, 0.7585], ["O", 0.8851, 0.8377, 0.6787], ["Ca", 0.9954, 0.4761, 0.8694], ["Ca", 0.2781, 0.491, 0.7026], ["O", 0.8374, 0.3724, 0.9052], ["O", 0.3492, 0.3682, 0.6669], ["O", 0.0095, 0.5059, 0.9587], ["Ca", 0.5406, 0.6426, 0.7534], ["N", 0.2244, 0.8712, 0.9587], ["Ca", 0.4425, 0.8727, 0.8681], ["O", 0.8266, 0.6787, 0.8279], ["O", 0.2931, 0.1409, 0.9623], ["O", 0.3946, 0.0803, 0.7818], ["Ta", 0.7619, 0.9625, 0.7542], ["O", 0.2419, 0.8252, 0.7284], ["O", 0.1717, 0.5133, 0.9022], ["Ca", 0.894, 0.3021, 0.7046], ["O", 0.3066, 0.3613, 0.7398], ["Ca", 0.0075, 0.7963, 0.8636], ["O", 0.3987, 0.5204, 0.7904], ["O", 0.5362, 0.1069, 0.8603], ["O", 0.5902, 0.4973, 0.7258], ["O", 0.627, 0.3746, 0.7813], ["N", 0.6525, 0.0233, 0.669], ["O", 0.1535, 0.4072, 0.8502], ["O", 0.8308, 0.6391, 0.6151], ["O", 0.9834, 0.4958, 0.6166], ["Ca", 0.2066, 0.7063, 0.9272], ["O", 0.1889, 0.852, 0.6152], ["O", 0.0237, 0.7092, 0.9076], ["O", 0.1863, 0.5017, 0.6624], ["O", 0.6901, 0.8215, 0.7252], ["Ca", 0.8263, 0.9936, 0.6881], ["O", 0.7663, 0.0943, 0.7863], ["N", 0.1979, 0.3536, 0.6174], ["O", 0.3388, 0.8579, 0.6633], ["O", 0.4265, 0.6145, 0.8562], ["Ca", 0.3792, 0.1754, 0.8718], ["O", 0.6886, 0.8062, 0.7842], ["Ta", 0.3314, 0.4966, 0.6401], ["Ca", 0.6738, 0.6592, 0.689], ["O", 0.2124, 0.0839, 0.717], ["O", 0.1534, 0.3162, 0.9593], ["Ca", 0.3484, 0.3316, 0.9353], ["O", 0.1854, 0.9916, 0.6603], ["Ta", 0.8303, 0.505, 0.6425], ["Ta", 0.2265, 0.4394, 0.7665], ["O", 0.5637, 0.9447, 0.748], ["Ca", 0.4052, 0.2679, 0.7036], ["Ca", 0.4514, 0.8617, 0.7053], ["Ca", 0.8931, 0.7925, 0.7859], ["O", 0.661, 0.9066, 0.8687], ["O", 0.8168, 0.3342, 0.6609], ["Ca", 0.3697, 0.827, 0.7709], ["O", 0.4353, 0.5432, 0.9105], ["O", 0.4139, 0.931, 0.9155], ["O", 0.3428, 0.6598, 0.6165], ["O", 0.497, 0.5291, 0.6165], ["Ca", 0.0227, 0.8698, 0.9337], ["O", 0.5275, 0.4857, 0.962], ["O", 0.8028, 0.1609, 0.6166], ["Ca", 0.3903, 0.2894, 0.7875], ["Ta", 0.7113, 0.4596, 0.7472], ["O", 0.1563, 0.2703, 0.7892], ["Ca", 0.9669, 0.5912, 0.8101], ["Ta", 0.6609, 0.1505, 0.6435], ["O", 0.3289, 0.1501, 0.616], ["O", 0.1295, 0.7947, 0.7861], ["Ta", 0.8469, 0.0073, 0.8785], ["O", 0.9883, 0.0158, 0.6163], ["O", 0.1846, 0.0155, 0.8499], ["Ca", 0.5026, 0.3464, 0.6363], ["Ca", 0.1673, 0.6678, 0.6408], ["O", 0.6417, 0.8445, 0.9618], ["Ca", 0.0045, 0.336, 0.9297], ["Ca", 0.9584, 0.2723, 0.8097], ["Ca", 0.148, 0.1613, 0.6482], ["O", 0.683, 0.492, 0.6634], ["O", 0.8423, 0.1123, 0.7287], ["Ca", 0.0894, 0.6213, 0.7485], ["O", 0.842, 0.704, 0.9585], ["O", 0.9794, 0.6447, 0.6631], ["Ca", 0.0766, 0.1706, 0.7289], ["O", 0.3346, 0.6293, 0.7457], ["O", 0.8593, 0.1334, 0.9044], ["Ca", 0.5751, 0.5702, 0.8275], ["O", 0.1175, 0.505, 0.7879], ["O", 0.2605, 0.2912, 0.886], ["N", 0.5559, 0.1381, 0.9682], ["O", 0.6829, 0.343, 0.6161], ["Ca", 0.5188, 0.8285, 0.6418], ["O", 0.4402, 0.19, 0.9167], ["O", 0.1317, 0.6914, 0.8454], ["Ca", 0.0941, 0.861, 0.6968], ["Ca", 0.2016, 0.9712, 0.7551], ["Ca", 0.9961, 0.3168, 0.6407], ["Ca", 0.1681, 0.209, 0.84], ["Ca", 0.6264, 0.68, 0.9366], ["O", 0.492, 0.1621, 0.6607], ["Ca", 0.6169, 0.1496, 0.7641], ["O", 0.431, 0.844, 0.8182], ["O", 0.9255, 0.0884, 0.8443], ["Ta", 0.2994, 0.4782, 0.8818], ["Ca", 0.6569, 0.1634, 0.9012], ["Ta", 0.3384, 0.0, 0.6403], ["Ta", 0.3939, 0.048, 0.9436], ["Ca", 0.2724, 0.6087, 0.8244], ["O", 0.7286, 0.317, 0.7304], ["O", 0.9078, 0.894, 0.8948], ["N", 0.5049, 0.0131, 0.6177], ["O", 0.0884, 0.403, 0.7352], ["Ca", 0.6638, 0.93, 0.8188], ["O", 0.0169, 0.2064, 0.6809], ["O", 0.8596, 0.3789, 0.8305], ["N", 0.8792, 0.6182, 0.7544], ["Ca", 0.6313, 0.2787, 0.8279], ["O", 0.4688, 0.6592, 0.6728], ["O", 0.4536, 0.331, 0.8333], ["Ca", 0.9753, 0.8367, 0.6381]]}, "definitions": "The barrier for holes is the channel's valence edge less the insulator's, and that for electrons is the insulator's conduction edge less the channel's. By our own rule, the glass's valence edge passes over one filled level for every 20 anions, which in oxides usually puts it 0.2 to 0.7 eV under the highest, and with nitrogen can put it further. Its conduction edge passes over up to as many empty levels that are spread over fewer than ten atoms.", "run_times": ["r²SCAN and HSE06 on the channel's crystal (4 atoms): 11 s on 16 vCPUs (Intel Xeon).", "melt, quench and vibrations of the glass with PET-MAD, 6 runs (112 atoms): 2,282 to 2,369 s each on 4 vCPUs (AMD EPYC).", "r²SCAN relaxation of the glass in the DFT code, 6 runs (112 atoms): 209 to 995 s each on 16 vCPUs (AMD EPYC, Intel Xeon).", "levels of the glass in the DFT code, once with HSE06 and twice with dielectric-dependent PBE0, 6 runs (112 atoms): 305 to 668 s each on 16 vCPUs (AMD EPYC, Intel Xeon).", "melt and quench of the insulator on the channel with PET-MAD, 10 runs (289 atoms): 1,284 to 3,739 s each on 16 vCPUs (AMD EPYC).", "r²SCAN relaxation of the stack in the DFT code, 10 runs (379 atoms): 475 to 1,218 s each on 16 vCPUs (AMD EPYC, Intel Xeon)."]}